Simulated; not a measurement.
{"formula": "Y2MnPdO6", "space_group": "P2_1/c", "property": "band gap and magnetic moments under pressure", "method": {"name": "r²SCAN+U (U = 1.7 eV on Mn), from cells of slightly less and more volume with the shape and atoms relaxed, at 0 K", "program": "dft", "known_error": "In our tests of r²SCAN on nine mostly stiff crystals without moments, the gap's dE/d ln V was on average 1.0 eV from the measured one and its dE/dP 7 meV per GPa, though a soft crystal's error per GPa can be many times that, and those tests say nothing of a magnet's slopes."}, "notes": ["The remaining notes are on the crystal's structure and ground state.", "r²SCAN+U can choose the wrong magnetic order, or give one to a crystal that really has none."], "caution": "Some of these results are doubtful; see the notes after them.", "structure": {"cell": {"a": 5.297, "b": 5.715, "c": 9.183, "beta": 123.89}, "sites": [["Y", "4e", 0.2756, 0.076, 0.7522], ["Mn", "2a", 0, 0, 0], ["Pd", "2d", 0.5, 0, 0.5], ["O", "4e", 0.1102, 0.0508, 0.2352], ["O", "4e", 0.2363, 0.7121, 0.0675], ["O", "4e", 0.3526, 0.1756, 0.0548]], "relaxed_in": "r²SCAN+U (U = 1.7 eV on Mn)", "starting_structure": "a calculated one from the Open Quantum Materials Database"}, "values": {"gap_slope_with_pressure_meV_per_GPa": null, "gap_slope_with_log_volume_eV": null, "least_direct_gap_slope_with_log_volume_eV": 0.28, "log_moment_slope_with_log_volume": 0.2, "hydrostatic_bulk_modulus_GPa": 185}, "ground_state": {"method": "r²SCAN+U", "program": "dft", "energy_above_hull_meV_per_atom": 80, "band_gap_eV": 0.53, "magnetic_order": "ferromagnetic", "kind_of_order_is_decided_in_this_method": false}, "notes_on_the_results": {"notes": ["With 2% less and more volume (steps of 0.02 in ln V), and the shape and atoms relaxed, in the same magnetic order, the pressure changes by +3.87 and −3.52 GPa, which is a bulk modulus of 185 GPa. Each 1% of volume changes a by 0.38%, b by 0.19% and c by 0.45%, and the angles too.", "The r²SCAN+U gap changes by −66 meV when squeezed and by +52 meV when stretched. Those make no single slope. The squeezed side alone gives a dE/d ln V of 3.30 eV and the stretched side 2.60, and neither counts as a result.", "The least direct gap changes by −6 meV when squeezed and by +5 meV when stretched, so its dE/d ln V is 0.28 eV and its dE/dP is −1.5 meV per GPa.", "The integral of the spin density's size, which is 0.53 μB per atom, changes by −0.37% when squeezed and by +0.41% when stretched, so d ln m/d ln V is 0.20. The net moment doesn't change.", "A slope of under 1 eV in the volume is within the method's error, so even its sign is unsure.", "The remaining notes are on the crystal's structure and ground state.", "The magnetic order is undecided, since the lowest states are too close to rank with confidence.", "The crystal has moments on Pd, which has no U, and in our tests on such compounds the gap in r²SCAN+U was typically a third of HSE06's."]}, "run_times": {"this_property": ["r²SCAN+U relaxation in a fixed cell, 9 runs (20 atoms, 168 k-points, spin-polarised): from 26 s (2 steps) to 57 s (4 steps) on 16 vCPUs, summing to 5.5 min.", "r²SCAN+U single point with band energies, 3 runs (20 atoms, 168 k-points, bands at 70 k-points, spin-polarised): 21 to 28 s each on 16 vCPUs (AMD EPYC), summing to 72 s.", "Together these used 1.8 vCPU-hours."]}}